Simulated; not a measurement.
{"formula": "Ag3InF6", "space_group": "P2_1/c", "property": "orbital make-up of the electronic states", "method": {"name": "r²SCAN, with Löwdin's projections of the states", "program": "our DFT code", "known_error": "In our tests on 61 crystals, our DFT code and VASP agreed within 0.05 eV on a centre and 1 point on a share nine times in ten, but another choice of orbitals often changes a share by 10 to 60% of itself, and typically moves a centre by 0.1 eV, or by 0.3 for an early metal's d and 0.7 for a metal's p."}, "notes": ["Our DFT code projects the states on free atoms' orbitals, made orthogonal by Löwdin's method, and our own script averages over energy, so counts and shares are approximate.", "A shell's centre is the mean energy of the middle 80% of its filled states, over all its element's atoms, and its marks are the means around their 10% and 90% points. Its count includes its share of the bonds, so a formally empty shell has one too.", "What a shell has below the lowest energy that is counted, as in the 2s bands of N, O and F, is left out, so its count can be short.", "Energies are from the valence-band top, and states are counted down to −12 eV, or −17 for In 5s. A shell may have gaps between its marks, so its centre is a mean and needn't be a level. Weight in a distant band can pull a mark far out, and the centre too.", "The shares of the highest filled and the lowest empty state are means over any states that are degenerate with them. Those within 0.3 eV can differ, since a flatter band nearby can outweigh that state.", "These states are calculated without spin–orbit coupling, which would split In 5p.", "The remaining notes are on the crystal's structure and ground state.", "r²SCAN puts Cu's and Ag's filled d levels too high, so such a compound's gap is typically 1 to 2 eV too narrow, and can close."], "caution": "Some of these results are doubtful; see the notes after them.", "structure": {"cell": {"a": 5.768, "b": 6.269, "c": 9.578, "beta": 121.28}, "sites": [["Ag", "2a", 0, 0, 0], ["Ag", "4e", 0.2039, 0.0736, 0.7455], ["In", "2d", 0.5, 0, 0.5], ["F", "4e", 0.1541, 0.1692, 0.4496], ["F", "4e", 0.257, 0.7286, 0.4148], ["F", "4e", 0.4115, 0.0748, 0.2653]], "relaxed_in": "r²SCAN", "starting_structure": "a calculated one from the Materials Project"}, "values": {"filled_shells": {"Ag 4d": {"electrons_per_atom": 9.9, "centre_eV": -0.81, "lower_mark_eV": -2.5, "upper_mark_eV": -0.2}, "In 5s": {"electrons_per_atom": 0.4, "centre_eV": -6.37, "lower_mark_eV": -6.4, "upper_mark_eV": -4.5}, "In 5p": {"electrons_per_atom": 0.5, "centre_eV": -4.79, "lower_mark_eV": -5.2, "upper_mark_eV": -2.2}, "F 2p": {"electrons_per_atom": 5.6, "centre_eV": -3.88, "lower_mark_eV": -5.2, "upper_mark_eV": -2.2}}, "shares_within_0.3_eV_of_the_valence_band_top_percent": {"Ag 4d": 81, "F 2p": 18, "the rest": 1}, "shares_within_0.3_eV_of_the_conduction_band_bottom_percent": {"In 5s": 13, "F 2p": 4, "Ag 4d": 1, "In 5p": 1, "the rest": 82}, "shares_of_the_highest_filled_state_percent": {"Ag 4d": 77, "F 2p": 21, "the rest": 1}, "shares_of_the_lowest_empty_state_percent": {"In 5s": 13, "Ag 4d": 2, "F 2p": 1, "the rest": 85}}, "ground_state": {"method": "r²SCAN", "program": "our DFT code", "energy_above_hull_meV_per_atom": 13, "magnetic_order": "none"}, "notes_on_the_results": {"notes": ["The rest of the states lies in shells that aren't named, such as most elements' outer s, or in no orbital, as between the atoms. At the conduction-band bottom it is so large that the named shells are a poor description. Most metals' empty p shells aren't projected on, so their neighbours' counts and shares take in part of that weight.", "The remaining notes are on the crystal's structure and ground state.", "Learned potentials relaxed some other structures of this formula and put them higher, and DFT didn't calculate them, so one may still be lower."]}, "run_times": {"this_property": ["Our DFT code, r²SCAN single point with density of states (20 atoms, 60 k-points, 630-point k-mesh for the density of states): 37 s on 16 vCPUs (AMD EPYC)."]}}